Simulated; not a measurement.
{"property": "formation energy and charge levels of a defect in a 2D semiconductor or insulator", "host": "monolayer MoSe₂ (2H)", "formula": "MoSe2", "defect": "Hg on a site of Mo", "symbol": "Hg_Mo", "series": ["Atoms on a site of Mo, in monolayer MoSe₂, with what is put in changing", "Monolayers with Hg on the site of a cation, with the host changing"], "method": "Plane-wave PAW DFT in our DFT code, on a free-standing monolayer that repeats only in its plane, with no symmetry and no vibrations. r²SCAN+rVV10 made 103 rough relaxations in a cell of 48 sites at one k-point, from different sites, remade bonds, random moves and net spins, and from the lowest neutral shapes among 120 relaxations in a learned potential. The search had no starts from the learned potential PET-MAD. In 3,051 other cases its starts gave a neutral form over 0.1 eV (4% of a typical gap) below the other first starts' in 1.0%, and such a form of another defect in 2.4%. That test covered only neutral states. r²SCAN+rVV10 relaxed the lowest few at each charge in the main cell of 108 sites at Γ, and HSE06, which has no dispersion here, relaxed the lowest few of those, and each charge's shape at the next. r²SCAN+rVV10 also tried HSE06's lowest. rev-vdW-DF2 relaxed only r²SCAN+rVV10's lowest, or failing that HSE06's. Each of these three functionals has its own lattice, which is held. Forces were brought under 0.025 eV/Å. The charges from −2 to +2 were tried. The screened hybrid is a single point on HSE06's structure. It is r²SCAN with a share of exact exchange that follows the sheet's calculated screening, from 6% at short range to 100% at long range. Spin–orbit coupling is only in the values that name it, which are single points with any moment along the normal. Each listed charge's lowest state in the main cell was tested by our DFT code's search for lower electronic states. A charged cell is corrected to a lone defect by our own form of the dielectric-slab correction (after Komsa and others, Phys. Rev. X 4, 031044), with r²SCAN+rVV10's static polarisabilities and the far atoms' potentials.", "lab_check_and_known_error": "This kind missed its lab check for levels, sites and ionisation energies, and passed it for the type of doping. The levels were measured by tunnelling in Mo and W dichalcogenides on substrates, while these sheets are free, and are themselves uncertain by 0.1 to 0.35 eV. With spin–orbit shifts added, HSE06's one-electron levels missed 21 measured depths by 0.30 eV on average (14% of the gap, against a mark of 10%), mostly by being shallower, and ordered 87% of clearly different pairs rightly. Its charge transition levels missed 12 by 0.29 eV (15%), the screened hybrid's by 0.27 (14%), and both ordered only 55% rightly. HSE06 had the measured type of doping in 24 of 26 cases, and the site, shape or spin in 10 of 14, some of them measured on thicker crystals, and two hosts' ionisation energies missed by 3% on average. Before doubtful measurements were set aside those were 25 of 29, 10 of 15 and, for three hosts, 6%. No formation energy was checked against a measurement. In r²SCAN+rVV10, and mostly in Mo and W dichalcogenides, a cell about twice as large moved formation energies and levels by 0.02 eV on average (under 1% of the mean energy or gap), though a shallow carrier's can move by 0.2. In that functional VASP repeated 49 formation energies to 0.02 eV on average (0.7% of their mean size), and 99 levels to under 0.01 eV (0.3% of the gap). In 59 cases from across this kind, a search with three times the starts found an HSE06 state that was over 0.1 eV lower (4% of a typical gap) at 10 of 195 charges, by up to 0.85 eV, though at none in a Mo or W dichalcogenide.", "definitions": "A defect counts as named while its guests stay near their sites and no other atom leaves its own by most of a bond. Other defects of the same atoms, such as swaps, weren't searched in full. Charge transition levels are thermodynamic, between the lowest shapes and spins found at each charge, and include the weakly screened energy of charging a sheet in vacuum. Of the band gaps, only the screened hybrid's and G₀W₀'s have that energy too, so a level just beyond another method's edge (a negative depth) can be inside a free sheet's gap. The screened hybrid's depths can be a few tenths of an eV too large, as its gap is mostly wider than G₀W₀'s and lacks spin–orbit coupling. A substrate or a dielectric would narrow the gap, and make donors and acceptors shallower. A carrier spreads over the cell if its mean weight on the outer half of the atoms is over 60% of that on all. A charge that is only such a carrier isn't counted, and a method that doesn't hold a charge has no value for its levels. A defect that is positive at mid-gap acts as a donor, and one that is negative as an acceptor, while a neutral one may still be a deep trap. There two charges are given where a level lies within 0.1 eV, and a neutral defect's spread carrier counts as given up. The screening length is 2π times the in-plane polarisability. One-electron levels are Kohn–Sham eigenvalues above that method's valence band, aligned by the far atoms with no charge correction. They're among the ten bands on either side of the last filled one, less those that spread over the cell. Without spin or spin–orbit coupling each holds two electrons. HSE06's solid reservoirs have r²SCAN+rVV10's cells, which are scaled to its own minimum unless they hold layers, chains or molecules, or are mercury. In a limit that is rich in one of the host's elements, the monolayer sets the other's, and no further compound is considered. A method in which the monolayer is unstable against its elements has no such limits. Heights count from the bent sheet, and nearest atoms are in Å from the defect's middle, with z along the normal. Moments are Hirshfeld's. A small v is a vacancy.", "notes": ["Hg_Mo(+1) is counted, in r²SCAN+rVV10 and the runs that start from it, with a net spin of 1 μB.", "Hg_Mo(+1) has another spin within 0.05 eV in HSE06, so its spin is undecided.", "Hg_Mo(+1) has its Hg 0.17 Å from the site in r²SCAN+rVV10, from which rev-vdW-DF2 starts, against HSE06's 0.01.", "Hg_Mo(0) has another spin within 0.05 eV in HSE06, so its spin is undecided.", "Hg_Mo(-2) has another spin within 0.05 eV in HSE06, so its spin is undecided.", "Hg_Mo(-2) has opposed moments in HSE06, which favours them, so it may be a broken-symmetry stand-in for the true spin state. Its largest moment is 0.6 μB there, and 0.5 in r²SCAN+rVV10.", "In HSE06 the level to the charge +2 lies well inside the valence band, and isn't listed.", "In the screened hybrid the charge -2 is stable over less than 0.15 eV, which is within the method's error."], "host_values": {"lattice_constants_Å": {"HSE06": [3.281], "r²SCAN+rVV10": [3.304], "rev-vdW-DF2": [3.304]}, "bonds_in_HSE06_Å": {"Mo–Se": [2.51]}, "band_gap_eV": {"HSE06": 1.98, "screened hybrid": 2.44, "r²SCAN+rVV10": 1.57, "rev-vdW-DF2": 1.49, "r²SCAN+rVV10 with spin–orbit coupling": 1.46, "G₀W₀ from r²SCAN, on HSE06's structure": 2.18}, "valence_band_from_the_vacuum_eV": {"HSE06": -5.72, "screened hybrid": -5.99, "r²SCAN+rVV10": -5.58, "rev-vdW-DF2": -5.53, "r²SCAN+rVV10 with spin–orbit coupling": -5.48}, "static_screening_length_in_r²SCAN+rVV10_Å": 49.5, "carriers_trapped_by_the_perfect_sheet": {"about": "In the same cells and methods, the sheet with no defect was searched for a pair of holes or of electrons that traps itself, from joined atoms and broken bonds, and in HSE06 for a single carrier, from a few distortions. A positive depth means that they are lower trapped than in the band, and a negative one that the state is metastable. No barrier to trapping was calculated, and none of this was checked against a measurement.", "states": [{"carriers": "an electron", "structure_in_HSE06": "No bond is made or broken. The largest moment is 0.53 μB, on Mo.", "transition": "(0/-1)", "below_the_conduction_band_eV": {"HSE06": -0.29, "screened hybrid": -0.07}}]}, "formation_energy_eV_per_formula_unit": {"HSE06": -2.31, "r²SCAN+rVV10": -2.05, "rev-vdW-DF2": -1.85}}, "formation_energy_when_neutral_eV": {"from solid Hg (R-3m) and bcc Mo": {"HSE06": 6.54, "r²SCAN+rVV10": 6.14, "rev-vdW-DF2": 6.06}, "on the two limits": "They are lower bounds, since a guest's own compounds with the host's elements may form first, which can raise them by several eV.", "Mo-rich, with Hg from solid Hg (R-3m)": {"HSE06": 6.54, "r²SCAN+rVV10": 6.14, "rev-vdW-DF2": 6.06}, "Se-rich, with Hg from solid Hg (R-3m)": {"HSE06": 4.23, "r²SCAN+rVV10": 4.1, "rev-vdW-DF2": 4.21}}, "charge_with_the_Fermi_level_at_mid_gap": {"HSE06": "0 or -1", "screened hybrid": "0 or -1", "r²SCAN+rVV10": "0 or -1", "rev-vdW-DF2": "0"}, "charges_stable_within_the_gap": {"HSE06": [1, 0, -1], "screened hybrid": [1, 0, -1, -2]}, "charge_transition_levels": [{"transition": "(+1/0)", "caution": "Some of these results are doubtful; see the notes after them.", "from_the_vacuum_eV": {"HSE06": -5.47, "screened hybrid": -5.5, "r²SCAN+rVV10": -5.48, "rev-vdW-DF2": -5.41, "r²SCAN+rVV10 with spin–orbit coupling": -5.46}, "above_the_valence_band_eV": {"HSE06": 0.25, "screened hybrid": 0.49, "r²SCAN+rVV10": 0.1, "rev-vdW-DF2": 0.12, "r²SCAN+rVV10 with spin–orbit coupling": 0.02}, "below_the_conduction_band_eV": {"HSE06": 1.72, "screened hybrid": 1.95, "r²SCAN+rVV10": 1.47, "rev-vdW-DF2": 1.37, "r²SCAN+rVV10 with spin–orbit coupling": 1.45}, "notes_on_the_results": {"caution": ["At the charge +1, r²SCAN+rVV10 has another shape or spin than HSE06, and rev-vdW-DF2 starts from that."]}}, {"transition": "(0/-1)", "from_the_vacuum_eV": {"HSE06": -4.69, "screened hybrid": -4.69, "r²SCAN+rVV10": -4.71, "rev-vdW-DF2": -4.64, "r²SCAN+rVV10 with spin–orbit coupling": -4.69}, "above_the_valence_band_eV": {"HSE06": 1.03, "screened hybrid": 1.3, "r²SCAN+rVV10": 0.87, "rev-vdW-DF2": 0.89, "r²SCAN+rVV10 with spin–orbit coupling": 0.79}, "below_the_conduction_band_eV": {"HSE06": 0.95, "screened hybrid": 1.14, "r²SCAN+rVV10": 0.7, "rev-vdW-DF2": 0.6, "r²SCAN+rVV10 with spin–orbit coupling": 0.67}}, {"transition": "(-1/-2)", "from_the_vacuum_eV": {"HSE06": -3.6, "screened hybrid": -3.58, "r²SCAN+rVV10": -3.63, "rev-vdW-DF2": -3.72, "r²SCAN+rVV10 with spin–orbit coupling": -3.62}, "above_the_valence_band_eV": {"HSE06": 2.12, "screened hybrid": 2.4, "r²SCAN+rVV10": 1.95, "rev-vdW-DF2": 1.81, "r²SCAN+rVV10 with spin–orbit coupling": 1.86}, "below_the_conduction_band_eV": {"HSE06": -0.14, "screened hybrid": 0.03, "r²SCAN+rVV10": -0.38, "rev-vdW-DF2": -0.32, "r²SCAN+rVV10 with spin–orbit coupling": -0.4}, "notes_on_the_results": {"caution": ["In HSE06 and the screened hybrid the perfect sheet's own level for trapped electrons is deeper than this one or within 0.2 eV of it, so in this step the defect holds them little better, if at all."]}}], "agreement_of_the_methods": "HSE06, r²SCAN+rVV10 and rev-vdW-DF2 agree on the sign of the formation energy from the elements, and span 0.48 eV, or 7% of the largest. HSE06, screened hybrid, r²SCAN+rVV10 and rev-vdW-DF2 agree on its charge at mid-gap, though a level lies close to there. From the vacuum, the 4 functionals' (+1/0) levels span 0.09 eV, or 5% of HSE06's gap. From the vacuum, the 4 functionals' (0/-1) levels span 0.07 eV, or 4% of HSE06's gap. From the vacuum, the 4 functionals' (-1/-2) levels span 0.14 eV, or 7% of HSE06's gap.", "states": [{"charge": 1, "method": "HSE06", "net_spin_μB": 5, "structure": "One Hg lies on a site of Mo, with 6 Se at 2.69 Å and 6 Mo at 3.41 (×4) and 3.42 (×2) Å.", "largest_moments_μB": ["Mo 0.43", "Mo 0.43", "Mo 0.43", "Mo 0.43", "Mo 0.43", "Mo 0.43", "Se 0.33"], "Bader_charges_e": ["Hg +0.33"], "one_electron_levels_in_the_gap_eV": {"HSE06": ["0.05 (×3): up, filled, 69% on Mo, 29% on Se", "1.55: up, empty, 73% on Mo, 26% on Se", "1.90 (×2): up, empty, 59% on Mo, 40% on Se", "0.77 (×2): down, empty, 82% on Se, 10% on Mo, 7% on Hg", "1.26 (×2): down, empty, 63% on Mo, 34% on Se", "1.37: down, empty, 72% on Mo, 23% on Se"], "r²SCAN+rVV10 with spin–orbit coupling": ["0.01: filled", "0.04: filled", "0.08 (×2): filled", "0.13: filled", "0.44 (×2): empty", "0.49 (×2): empty", "0.76: empty", "1.27: empty", "1.41: empty"]}, "charge_correction_eV": 0.72, "nearest_atoms": ["Hg 0.00 0.00 0.00", "Se 1.81 -1.05 1.69", "Se 1.81 -1.05 -1.69", "Se -1.82 -1.04 1.68", "Se -1.82 -1.04 -1.69", "Se -0.01 2.09 -1.68", "Se -0.01 2.09 1.69", "Mo 3.40 -0.03 0.00", "Mo 1.72 -2.94 0.00", "Mo 1.68 2.97 0.00", "Mo -1.69 2.97 0.00", "Mo -3.42 -0.03 0.00", "Mo -1.73 -2.94 0.00"], "next_states_found": [{"higher_by_eV": {"HSE06": 0.01}, "net_spin_μB": 1, "structure": "One Hg lies 0.17 Å sideways from a site of Mo, with 6 Se at 2.72 (×2), 2.77 (×3) and 2.79 Å and 4 Mo at 3.26 (×2) and 3.34 (×2) Å."}, {"higher_by_eV": {"HSE06": 0.03}, "net_spin_μB": 1, "structure": "One Hg lies 1.73 Å along the normal from a site of Mo, with 3 Se at 2.48 (×2) and 2.50 Å. From it, that site's other neighbours are 3 Se at 3.59 (×2) and 3.90 Å. The sheet bends by 0.2 Å across the cell."}]}, {"charge": 0, "method": "HSE06", "net_spin_μB": 2, "structure": "One Hg lies 0.15 Å sideways from a site of Mo, with 6 Se at 2.74 (×4), 2.77 and 2.79 Å and 2 Mo at 3.24 Å.", "largest_moments_μB": ["Mo 0.50", "Mo 0.50", "Mo 0.39", "Mo 0.39", "Mo 0.07", "Mo 0.07", "Hg 0.06"], "Bader_charges_e": ["Hg +0.39"], "one_electron_levels_in_the_gap_eV": {"HSE06": ["0.22 (×2): up, filled, 58% on Se, 37% on Mo, 5% on Hg", "0.27 (×2): up, filled, 57% on Se, 38% on Mo, 5% on Hg", "1.05: up, empty, 62% on Mo, 34% on Se", "1.72: up, empty, 73% on Mo, 26% on Se", "0.29: down, filled, 81% on Se, 12% on Mo, 7% on Hg", "0.38: down, filled, 83% on Se, 11% on Mo, 6% on Hg", "1.10: down, empty, 57% on Mo, 39% on Se", "1.31: down, empty, 66% on Mo, 32% on Se", "1.55: down, empty, 71% on Mo, 25% on Se"], "r²SCAN+rVV10 with spin–orbit coupling": ["0.16 (×2): filled", "0.22 (×2): filled", "0.27: filled", "0.31: filled", "0.59: empty", "0.64: empty", "0.81: empty", "0.98: empty", "1.26: empty"]}, "nearest_atoms": ["Hg 0.00 0.00 0.00", "Se 1.90 -1.10 1.69", "Se 1.91 -1.11 -1.71", "Se 0.17 2.11 -1.73", "Se -1.74 -1.20 -1.73", "Se -1.74 -1.20 1.73", "Se 0.17 2.11 1.74", "Mo -1.46 2.89 0.01", "Mo -3.23 -0.18 0.01", "Mo 1.83 -2.98 -0.01", "Mo 3.50 -0.10 -0.01", "Mo -1.62 -3.05 0.00", "Mo 1.83 2.93 0.00"], "next_states_found": [{"higher_by_eV": {"HSE06": 0.01}, "net_spin_μB": 0, "structure": "One Hg lies 0.16 Å sideways from a site of Mo, with 6 Se at 2.73 (×4), 2.77 and 2.79 Å and 2 Mo at 3.23 Å. Its moments are opposed (a broken-symmetry state), so this isn't a true gap between multiplets."}, {"higher_by_eV": {"HSE06": 0.03}, "net_spin_μB": 4, "structure": "One Hg lies 0.09 Å sideways from a site of Mo, with 6 Se at 2.67 (×4) and 2.79 (×2) Å and 4 Mo at 3.34 (×2) and 3.41 (×2) Å."}]}, {"charge": -1, "method": "HSE06", "net_spin_μB": 3, "structure": "One Hg lies on a site of Mo, with 6 Se at 2.74 Å and 6 Mo at 3.41 (×4) and 3.42 (×2) Å.", "largest_moments_μB": ["Mo 0.45", "Mo 0.45", "Mo 0.45", "Mo 0.45", "Mo 0.44", "Mo 0.44", "Hg 0.10"], "Bader_charges_e": ["Hg +0.43"], "one_electron_levels_in_the_gap_eV": {"HSE06": ["0.40 (×5): up, filled, 54% on Se, 41% on Mo, 5% on Hg", "1.64: up, empty, 73% on Mo, 27% on Se", "0.52 (×2): down, filled, 82% on Se, 11% on Mo, 7% on Hg", "1.51 (×2): down, empty, 62% on Mo, 35% on Se", "1.69: down, empty, 73% on Mo, 23% on Se"], "r²SCAN+rVV10 with spin–orbit coupling": ["0.31 (×2): filled", "0.35: filled", "0.39 (×2): filled", "0.43: filled", "0.49: filled", "0.98: empty", "1.03: empty", "1.13: empty", "1.23: empty"]}, "charge_correction_eV": 0.75, "nearest_atoms": ["Hg 0.00 0.00 -0.01", "Se -1.86 -1.06 1.71", "Se -0.01 2.14 -1.72", "Se 1.84 -1.07 1.72", "Se 1.85 -1.07 -1.72", "Se -0.01 2.14 1.72", "Se -1.86 -1.07 -1.72", "Mo 3.40 -0.05 0.00", "Mo 1.74 -2.92 0.00", "Mo 1.65 2.98 0.00", "Mo -1.76 -2.92 0.00", "Mo -1.66 2.99 0.00", "Mo -3.42 -0.05 0.00"], "next_states_found": [{"higher_by_eV": {"HSE06": 0.05}, "net_spin_μB": 1, "structure": "One Hg lies on a site of Mo, with 6 Se at 2.74 Å and 6 Mo at 3.40 (×3) and 3.42 (×3) Å. Its moments are opposed (a broken-symmetry state), so this isn't a true gap between multiplets."}]}, {"charge": -2, "method": "HSE06", "net_spin_μB": 2, "structure": "One Hg lies 0.06 Å sideways from a site of Mo, with 6 Se at 2.74 (×4) and 2.75 (×2) Å and 3 Mo at 3.36 (×2) and 3.42 Å.", "largest_moments_μB": ["Mo -0.56", "Mo 0.56", "Mo 0.55", "Mo 0.52", "Mo 0.48", "Mo 0.26", "Mo 0.10"], "Bader_charges_e": ["Hg +0.44"], "one_electron_levels_in_the_gap_eV": {"HSE06": ["0.47: up, filled, 59% on Mo, 39% on Se", "0.53 (×2): up, filled, 57% on Se, 37% on Mo, 6% on Hg", "0.57: up, filled, 82% on Se, 11% on Mo, 7% on Hg", "0.72: up, filled, 65% on Mo, 32% on Se", "1.82: up, empty, 67% on Mo, 33% on Se", "0.58: down, filled, 82% on Se, 11% on Mo, 7% on Hg", "0.63: down, filled, 82% on Se, 11% on Mo, 7% on Hg", "0.73: down, filled, 62% on Mo, 35% on Se", "1.64: down, empty, 65% on Mo, 32% on Se", "1.70: down, empty, 66% on Mo, 31% on Se"], "r²SCAN+rVV10 with spin–orbit coupling": ["0.46 (×2): filled", "0.49: filled", "0.54 (×2): filled", "0.60: filled", "0.71: filled", "0.77: filled", "1.13: empty", "1.18: empty", "1.40: empty"]}, "charge_correction_eV": 2.95, "nearest_atoms": ["Hg 0.00 0.00 0.01", "Se 0.04 2.16 -1.69", "Se 0.04 2.17 1.71", "Se 1.89 -1.00 1.71", "Se 1.89 -0.99 -1.70", "Se -1.86 -1.02 1.73", "Se -1.86 -1.02 -1.72", "Mo -1.74 -2.87 0.00", "Mo 1.79 -2.85 0.00", "Mo -1.60 3.05 0.00", "Mo -3.42 -0.04 0.00", "Mo 1.72 3.05 0.00", "Mo 3.48 0.01 0.00"], "next_states_found": [{"higher_by_eV": {"HSE06": 0.03}, "net_spin_μB": 0, "structure": "One Hg lies 0.09 Å sideways from a site of Mo, with 6 Se at 2.73 (×2) and 2.75 (×4) Å and 4 Mo at 3.35 (×2) and 3.40 (×2) Å. Its moments are opposed (a broken-symmetry state), so this isn't a true gap between multiplets."}, {"higher_by_eV": {"HSE06": 0.17}, "net_spin_μB": 4, "structure": "One Hg lies on a site of Mo, with 6 Se at 2.74 (×4) and 2.75 (×2) Å."}]}], "lowest_neutral_shapes_of_the_search": [{"method": "r²SCAN+rVV10, roughly, in the small cell", "above_the_lowest_eV": 0.0, "net_spin_μB": 4, "structure": "One Hg lies 0.11 Å sideways from a site of Mo, with 6 Se at 2.67 (×4) and 2.79 (×2) Å and 4 Mo at 3.32 (×2) and 3.42 (×2) Å."}, {"method": "r²SCAN+rVV10, roughly, in the small cell", "above_the_lowest_eV": 0.15, "net_spin_μB": 0, "structure": "One Hg lies 0.29 Å sideways from a site of Mo, with 6 Se at 2.70 (×2), 2.75 (×2) and 2.80 (×2) Å and 4 Mo at 3.15 (×2) and 3.35 (×2) Å."}, {"method": "r²SCAN+rVV10, roughly, in the small cell", "above_the_lowest_eV": 0.2, "net_spin_μB": 2, "structure": "One Hg lies 1.42 Å along the normal and 0.08 Å sideways from a site of Mo, with 3 Se at 2.48 Å. From it, that site's other neighbours are 3 Se at 3.34, 3.37 and 3.70 Å."}], "run_times": ["r²SCAN+rVV10 single point in our DFT code (48 atoms): 16 s on 4 vCPUs (AMD EPYC).", "r²SCAN+rVV10 rough relaxations of the search, up to eight in turn, in our DFT code, 24 runs (48 atoms): 69 to 2,254 s each on 4 vCPUs (AMD EPYC 9755).", "relaxations with a learned potential, and not DFT (48 atoms): 9 s on one shared H100.", "r²SCAN+rVV10 single point in our DFT code, 7 runs (108 atoms): 37 to 345 s each on 16 vCPUs (AMD EPYC, AMD EPYC 9755).", "r²SCAN+rVV10 relaxation in our DFT code, 19 runs (108 atoms): 132 to 530 s each on 16 vCPUs (AMD EPYC 9755).", "HSE06 single point in our DFT code (108 atoms): 18 s on one H200.", "HSE06 relaxation in our DFT code, 24 runs (108 atoms): 13 to 51 s each on one H100.", "HSE06 search for a lower electronic state in our DFT code, 7 runs (108 atoms): 45 to 239 s each on one H100.", "r²SCAN+rVV10 search for a lower electronic state in our DFT code, 9 runs (108 atoms): 488 to 3,943 s each on 16 vCPUs (AMD EPYC 9755).", "screened hybrid single point in our DFT code (108 atoms): 23 s on one H200.", "screened hybrid single point with a search for a lower electronic state in our DFT code, 5 runs (108 atoms): 47 to 124 s each on one H100.", "rev-vdW-DF2 single point in our DFT code (108 atoms): 30 s on 16 vCPUs (AMD EPYC).", "rev-vdW-DF2 relaxation with a search for a lower electronic state in our DFT code, 5 runs (108 atoms): 168 to 468 s each on 16 vCPUs (AMD EPYC 9755, Intel Xeon Platinum 8488C).", "r²SCAN+rVV10 spin–orbit single point in our DFT code (108 atoms): 14 s on one H200.", "r²SCAN+rVV10 spin–orbit single point with a search for a lower electronic state in our DFT code, 5 runs (108 atoms): 20 to 60 s each on one H100."]}